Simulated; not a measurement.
{"formula": "Eu3Ga8", "space_group": "Immm", "property": "orbital make-up of the electronic states", "method": {"name": "r²SCAN, with Löwdin's projections of the states", "program": "our DFT code", "known_error": "In our tests on 61 crystals, our DFT code and VASP agreed within 0.05 eV on a centre and 1 point on a share nine times in ten, but another choice of orbitals often changes a share by 10 to 60% of itself, and typically moves a centre by 0.1 eV, or by 0.3 for an early metal's d and 0.7 for a metal's p."}, "notes": ["Our DFT code projects the states on free atoms' orbitals, made orthogonal by Löwdin's method, and our own script averages over energy, so counts and shares are approximate.", "A shell's centre is the mean energy of the middle 80% of its filled states, over all its element's atoms, and its marks are the means around their 10% and 90% points. Its count includes its share of the bonds, so a formally empty shell has one too.", "Energies are from the Fermi level, and states are counted down to −12 eV, or −17 for Eu 5d, Ga 4s and Ga 4p. A shell may have gaps between its marks, so its centre is a mean and needn't be a level. Weight in a distant band can pull a mark far out, and the centre too.", "Densities of states are of both spins, and are converged to about 5%, except beside narrow peaks and in dips. Those at the Fermi level are averaged over about 0.1 eV, so beside a steep edge they take in its tail.", "The rest of the states lies in shells that aren't named, such as most elements' outer s, or in no orbital, as between the atoms. Most metals' empty p shells aren't projected on, so their neighbours' counts and shares take in part of that weight.", "The d shell of Eu is wide enough to take in part of the neighbours' states, so its weight in the filled states and at the Fermi level can be too high.", "These states are calculated without spin–orbit coupling, which would split Eu 4f.", "The remaining notes are on the crystal's structure and ground state.", "r²SCAN puts Eu's filled 4f levels too high, which narrows the gap of a compound of divalent Eu or closes it, and its volume can be 5% too small.", "r²SCAN can choose the wrong magnetic order in a metal."], "caution": "The crystal's structure or ground state is in some doubt; see the notes after the results.", "values": {"filled_shells": {"Eu 5d": {"electrons_per_atom": 1.6, "centre_eV": -2.82, "lower_mark_eV": -7.9, "upper_mark_eV": -0.3}, "Eu 4f": {"electrons_per_atom": 6.8, "centre_eV": -0.31, "lower_mark_eV": -0.4, "upper_mark_eV": -0.2}, "Ga 4s": {"electrons_per_atom": 1.0, "centre_eV": -6.69, "lower_mark_eV": -9.6, "upper_mark_eV": -2.8}, "Ga 4p": {"electrons_per_atom": 2.1, "centre_eV": -2.93, "lower_mark_eV": -7.6, "upper_mark_eV": -0.6}}, "states_at_the_fermi_level_per_eV_per_atom": 0.59, "mean_states_per_eV_per_atom_in_ranges_from_the_fermi_level": {"−1.5 to 0 eV": 1.69, "−0.3 to 0 eV": 2.95, "0 to 0.3 eV": 0.39, "0 to 1.5 eV": 0.33}, "shares_at_the_fermi_level_percent": {"Eu 4f": 46, "Ga 4p": 30, "Eu 5d": 20, "Ga 4s": 3, "the rest": 1}, "states_at_the_fermi_level_per_eV_per_atom_of_its_element": {"Eu 5d": 0.43, "Eu 4f": 0.99, "Ga 4s": 0.025, "Ga 4p": 0.24}}, "structure": {"cell": {"a": 4.295, "b": 4.416, "c": 25.427}, "sites": [["Eu", "2a", 0, 0, 0], ["Eu", "4j", 0.5, 0, 0.1479], ["Ga", "4i", 0, 0, 0.2494], ["Ga", "4i", 0, 0, 0.4514], ["Ga", "4j", 0.5, 0, 0.3074], ["Ga", "4j", 0.5, 0, 0.4049]], "relaxed_in": "r²SCAN", "starting_structure": "a measured one from the Crystallography Open Database"}, "ground_state": {"method": "r²SCAN", "program": "our DFT code", "energy_above_hull_meV_per_atom": 0, "magnetic_order": "ferromagnetic", "kind_of_order_is_decided_in_this_method": false}, "notes_on_the_results": {"notes": ["Within 1.5 eV of the Fermi level the density of states, per eV and atom and averaged over about 0.1 eV, is highest (7.36) at −0.30 eV. It stays above half of that from −0.42 to −0.18 eV. Within 1.5 eV of the Fermi level it is lowest (0.25) at +1.00 eV.", "The remaining notes are on the crystal's structure and ground state.", "The magnetic order is undecided, since the lowest states are too close to rank with confidence."]}, "run_times": {"this_property": ["Our DFT code, r²SCAN single point with density of states (11 atoms, 9×9×9 k-mesh, 16×16×16 k-mesh for the density of states, spin-polarised): 3.3 min on 16 vCPUs (AMD EPYC)."]}}